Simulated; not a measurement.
{"formula": "InAl3P4", "space_group": "P-43m", "property": "a dopant's or impurity's charge states, levels and formation energy", "of": {"defect": "Fe on In's site"}, "series": ["Guests on In's site in InAl3P4 (P-43m)", "Fe on In's site in different crystals"], "results": {"r²SCAN": {"method": {"name": "r²SCAN supercell at one k-point, searched from several starting structures in PBEsol, corrected for its size, and set against HSE06's band edges, with the energies of the states that are stable or nearly so from a larger supercell of 96 atoms", "program": "VASP 6.6.1 for the supercells and the alignment of the band edges, and our DFT code for the host's permittivities, gap in HSE06 and competing phases, with our own scripts for the search, the relaxations and the size correction", "known_error": "As it's run here, against 45 measured levels of 3d metals on a site (19 in Si or Ge), this method was 0.21 eV off on average, or 17% of the gap (101% at worst), and mostly too high, where guessing mid-gap is 24% off. Any that it didn't find in the gap (8) count as at its edge. That missed our pass mark, since it often mistook the change from one guest to another. As it's run here, 30 levels of 3d metals were 0.19 eV from measured ones on average, or 22% of their mean depth, and mostly too high. Any that it didn't find in the gap (1) count as at its edge. The tests of the method as it's run here weren't blind: the calculation, and our rules for which values count, were refined after results on those cases had been seen, though nothing was fitted to them. With earlier builds and no larger supercell, a blind test passed our mark on 28 levels of Ti to Cu, nearly all in tetrahedral semiconductors, whose depths were 0.18 eV from measured ones on average (21% of the mean depth), though both in gaps of over 3.5 eV were 0.8 eV too high. Formation energies were checked only for 8 interstitial 3d metals in Si, and were 0.43 eV (16%) from measured ones on average, and mostly too low.", "formation_energies": "They are VASP's, all lowered by 0.03 eV, which is our DFT code's difference from it on single points at a charge of 0, each with its own elements. That is because VASP's PAW files here are lighter."}, "values": {"host_band_gap_in_HSE06_eV": 2.4, "stable_charges": [0, -1], "transition_levels": [{"charges": "0/-1", "above_valence_band_eV": 1.4, "below_conduction_band_eV": 1.0}], "formation_energy_with_fermi_level_at_valence_band_top_eV": {"+1": 1.47, "0": 1.46, "-1": 2.86, "-2": 5.43}, "formation_energy_with_fermi_level_in_mid_gap_eV": 1.46, "growth_for_these_energies": {"favours_the_defect": "most", "chemical_potentials_from_elements_at_0_K_eV": {"Fe": -0.14, "In": 0.0}, "in_equilibrium_with": ["the phases into which the crystal would decompose, in its place", "solid InP from the Materials Project", "solid FeP from the Materials Project"]}, "unpaired_electrons": {"0": 5, "-1": 4}, "capture_of_a_carrier": {"charge_before": -1, "captures": "hole", "zero_phonon_line_eV": 1.4, "relaxation_energy_eV": 0.11, "mean_phonon_energy_meV": null, "huang_rhys_factor": null, "classical_barrier_to_nonradiative_capture_eV": null, "emission_peak_if_radiative_eV": 1.29, "emission_width_at_300_K_eV": 0.17}}, "bader_charges": {"method": "Bader's partition of r²SCAN's density in our DFT code, on VASP's structures and spins, in units of e. They are usually much smaller than formal charges.", "by_the_cell's_charge": {"0": {"guest": 0.96, "atom_that_it_replaces": 0.95, "nearest_neighbours": [{"element": "P", "count": 4, "mean_charge": -1.88, "in_the_perfect_crystal": -1.89}]}, "−1": {"guest": 0.82, "atom_that_it_replaces": 0.95, "nearest_neighbours": [{"element": "P", "count": 4, "mean_charge": -1.99, "in_the_perfect_crystal": -1.89}]}}}, "second_code": {"method": "Our DFT code repeated the stable states in r²SCAN as single points on VASP's structures and spins, with its own PAW files and its own energies of the elements. It then searched each for a lower electronic state, with the spin free and the atoms held. The structures, the band edges, any change in a larger supercell and any hydrogen-like estimate are taken from the first calculation, so those aren't checked.", "levels_above_valence_band": {"(0/−1)": {"VASP_eV": 1.4, "dft_eV": 1.39, "difference_as_percent_of_the_gap": -0.3}}, "formation_energy_from_the_elements_in_mid_gap": {"VASP_eV": 1.35, "dft_eV": 1.32, "difference_as_percent": -2.4}, "search_by_charge": {"0": "It found no state more than 0.05 eV lower.", "−1": "It found no state more than 0.05 eV lower."}}}, "HSE06": {"method": {"name": "HSE06 supercell at one k-point, with the atoms relaxed from where r²SCAN left them after a search in PBEsol, and corrected for its size, with r²SCAN's changes of energy in a larger supercell of 96 atoms", "program": "Our DFT code, after the semilocal runs in VASP 6.6.1, with our own scripts for the search, the relaxations and the size correction", "known_error": "As it's run here, against 45 measured levels of 3d metals on a site (19 in Si or Ge), this method was 0.18 eV off on average, or 16% of the gap (101% at worst), where guessing mid-gap is 24% off. Any that it didn't find in the gap (7) count as at its edge. That missed our pass mark, since it often mistook the change from one guest to another. As it's run here, 30 levels of 3d metals were 0.18 eV from measured ones on average, or 21% of their mean depth. Any that it didn't find in the gap (5) count as at its edge. The tests of the method as it's run here weren't blind: the calculation, and our rules for which values count, were refined after results on those cases had been seen, though nothing was fitted to them."}, "values": {"host_band_gap_eV": 2.4, "stable_charges": [0, -1], "transition_levels": [{"charges": "0/-1", "above_valence_band_eV": 1.02, "below_conduction_band_eV": 1.39}], "capture_of_a_carrier": {"charge_before": 0, "captures": "electron", "zero_phonon_line_eV": 1.39, "relaxation_energy_eV": 0.15, "mean_phonon_energy_meV": 46, "huang_rhys_factor": 3.3, "classical_barrier_to_nonradiative_capture_eV": 2.52, "emission_peak_if_radiative_eV": 1.23, "emission_width_at_300_K_eV": 0.23}}}, "DD-RSH-CAM": {"method": {"name": "DD-RSH-CAM supercell at one k-point, with the atoms relaxed from where r²SCAN left them after a search in PBEsol, and corrected for its size, with r²SCAN's changes of energy in a larger supercell of 96 atoms", "program": "Our DFT code, after the semilocal runs in VASP 6.6.1, with our own scripts for the search, the relaxations and the size correction", "known_error": "As it's run here, against 42 measured levels of 3d metals on a site (19 in Si or Ge), this method was 0.23 eV off on average, or 19% of the gap (89% at worst), where guessing mid-gap is 24% off. Any that it didn't find in the gap (7) count as at its edge. That missed our pass mark, since it often mistook the change from one guest to another. It gave no value for 3 more. As it's run here, 27 levels of 3d metals were 0.44 eV from measured ones on average, or 51% of their mean depth. We count that as a miss. Any that it didn't find in the gap (7) count as at its edge. It gave no value for 3 more, which may be the harder ones. The tests of the method as it's run here weren't blind: the calculation, and our rules for which values count, were refined after results on those cases had been seen, though nothing was fitted to them."}, "values": {"host_band_gap_eV": 2.55, "stable_charges": [0, -1], "transition_levels": [{"charges": "0/-1", "above_valence_band_eV": 1.16, "below_conduction_band_eV": 1.39}], "capture_of_a_carrier": {"charge_before": 0, "captures": "electron", "zero_phonon_line_eV": 1.39, "relaxation_energy_eV": 0.18, "mean_phonon_energy_meV": 46, "huang_rhys_factor": 3.8, "classical_barrier_to_nonradiative_capture_eV": 2.11, "emission_peak_if_radiative_eV": 1.22, "emission_width_at_300_K_eV": 0.25}}}}, "formation_energy_from_the_elements_in_mid_gap": {"about": "The guest comes from its element at 0 K, and any atom that it replaces returns to its own, so no compound limits their chemical potentials. The Fermi level is in the middle of HSE06's gap, and each method has its own lowest charge there. The elements have r²SCAN's structures and magnetic orders in each method, but for weak moments and moves worth under 0.05 eV, and any change that r²SCAN found in a larger supercell is added in each. Unless it's noted otherwise, the r²SCAN and rev-vdW-DF2 values are VASP's, shifted by our DFT code's difference from it on single points in r²SCAN. The HSE06 value comes from the same code and supercells as its levels, with no dispersion forces. The rev-vdW-DF2 value comes from single points in VASP on r²SCAN's structures and spins, at each charge within 0.5 eV of the lowest in r²SCAN. HSE06's and rev-vdW-DF2's formation energies haven't been checked against measurements. The charge in mid-gap is 0 in r²SCAN, −1 in HSE06, 0 in rev-vdW-DF2. HSE06's value rests on elemental Fe, and a hybrid is poorly suited to a magnetic metal.", "r²SCAN": {"program": "VASP, shifted towards our DFT code", "charge": 0, "energy_eV": 1.32}, "HSE06": {"program": "our DFT code", "charge": -1, "energy_eV": 0.72, "by_charge_with_fermi_level_at_valence_band_top_eV": {"0": 0.91, "−1": 1.93}}, "rev-vdW-DF2": {"program": "VASP, shifted towards our DFT code", "charge": 0, "energy_eV": 1.4}, "agreement": {"on_the_sign": "they agree", "spread_eV": 0.68, "spread_as_percent_of_the_mean_size": 59}}, "explaining_quantities": {"about": "These are for the first supercell, and the charges that came out stable, except those whose energy is only an estimate. Each functional relaxes from the last one's structure, and stops once it's predicted to gain under 8 meV more (16 in r²SCAN, after its first step), so distances may be a few hundredths of an Å off its own minimum, or still the last one's. One k-point can split bonds that should be equal, by as much as 6% for a soft centre in a narrow gap, and so a splitting of that size doesn't show a real distortion. A guest's move off its site may be false too. Orbitals are Kohn–Sham ones at the supercell's one k-point, which misses the band edges, and count from that functional's own valence-band top with no correction for the cell's charge, so they aren't transition levels. The nearest atoms needn't all be bonded.", "host_band_edges_on_r²SCAN's_structure_with_the_mean_potentials_aligned": {"r²SCAN": {"valence_band_top_eV": 0.0, "conduction_band_bottom_eV": 2.06}, "HSE06": {"valence_band_top_eV": -0.28, "conduction_band_bottom_eV": 2.12}}, "host_static_permittivity_in_r²SCAN_principal_values": [10.2, 10.2, 10.2], "r²SCAN": {"moments_and_shares": "within VASP's atomic spheres", "nearest_atoms_of_the_replaced_atom_Å": {"P": [2.52, 2.52, 2.52, 2.52]}, "by_charge": {"0": {"nearest_atoms_Å": {"P": [2.36, 2.36, 2.36, 2.36]}, "guest_off_its_site_Å": 0.01, "largest_move_of_a_host_atom_Å": 0.17, "the_cell's_moment_μB": 5, "moment_on_the_guest_μB": 3.63, "highest_filled_orbital": {"eV": -0.18, "percent_on_the_guest": 20}, "lowest_empty_orbital": {"eV": 1.15, "percent_on_the_guest": 93}}, "-1": {"nearest_atoms_Å": {"P": [2.36, 2.36, 2.36, 2.36]}, "guest_off_its_site_Å": 0.0, "largest_move_of_a_host_atom_Å": 0.17, "the_cell's_moment_μB": 4, "moment_on_the_guest_μB": 3.26, "highest_filled_orbital": {"eV": 1.07, "percent_on_the_guest": 93}, "lowest_empty_orbital": {"eV": 1.92, "percent_on_the_guest": 93}}}}, "HSE06": {"moments_and_shares": "Hirshfeld's and Voronoi's, in our DFT code", "nearest_atoms_of_the_replaced_atom_Å": {"P": [2.52, 2.52, 2.52, 2.52]}, "by_charge": {"0": {"nearest_atoms_Å": {"P": [2.38, 2.38, 2.38, 2.38]}, "guest_off_its_site_Å": 0.01, "largest_move_of_a_host_atom_Å": 0.15, "the_cell's_moment_μB": 5, "moment_on_the_guest_μB": 3.91, "highest_filled_orbital": {"eV": -0.34, "percent_on_the_guest": 6}, "lowest_empty_orbital": {"eV": 1.88, "percent_on_the_guest": 56}}, "-1": {"nearest_atoms_Å": {"P": [2.4, 2.4, 2.4, 2.4]}, "guest_off_its_site_Å": 0.01, "largest_move_of_a_host_atom_Å": 0.12, "the_cell's_moment_μB": 4, "moment_on_the_guest_μB": 3.52, "highest_filled_orbital": {"eV": -0.01, "percent_on_the_guest": 13}, "lowest_empty_orbital": {"eV": 2.85, "percent_on_the_guest": 13}}}}, "DD-RSH-CAM": {"moments_and_shares": "Hirshfeld's and Voronoi's, in our DFT code", "nearest_atoms_of_the_replaced_atom_Å": {"P": [2.52, 2.52, 2.52, 2.52]}, "by_charge": {"0": {"nearest_atoms_Å": {"P": [2.41, 2.41, 2.41, 2.41]}, "guest_off_its_site_Å": 0.0, "largest_move_of_a_host_atom_Å": 0.12, "the_cell's_moment_μB": 5, "moment_on_the_guest_μB": 4.3, "highest_filled_orbital": {"eV": -0.4, "percent_on_the_guest": 3}, "lowest_empty_orbital": {"eV": 2.51, "percent_on_the_guest": 49}}, "-1": {"nearest_atoms_Å": {"P": [2.45, 2.45, 2.45, 2.45]}, "guest_off_its_site_Å": 0.0, "largest_move_of_a_host_atom_Å": 0.08, "the_cell's_moment_μB": 4, "moment_on_the_guest_μB": 3.75, "highest_filled_orbital": {"eV": -0.12, "percent_on_the_guest": 9}, "lowest_empty_orbital": {"eV": 3.04, "percent_on_the_guest": 3}}}}}, "structure": {"host": {"relaxed_in": "r²SCAN", "relaxed_by": "our DFT code", "cell": {"a": 5.579}, "sites": [["In", "1a", 0, 0, 0], ["Al", "3c", 0, 0.5, 0.5], ["P", "4e", 0.261, 0.261, 0.261]], "starting_structure": "an ordered model of a disordered alloy, made by putting other elements into a structure from the Materials Project or the Crystallography Open Database and relaxing it with the learned potential PET-OMat"}, "defect_in_r²SCAN": {"supercell_vectors_Å": [[-5.579, -5.579, 5.579], [-5.579, 5.579, 5.579], [-5.579, 0.0, -11.159]], "the_16_nearest_atoms_from_the_guest_by_charge_Å": {"0": [["P", -1.37, -1.36, 1.36], ["P", 1.36, 1.37, 1.36], ["P", 1.37, -1.36, -1.36], ["P", -1.36, 1.37, -1.36], ["Al", 0.01, -2.76, 2.76], ["Al", -0.01, -2.76, -2.76], ["Al", -2.76, -2.76, -0.01], ["Al", -0.01, 2.76, 2.76], ["Al", 0.01, 2.76, -2.77], ["Al", 2.76, -2.76, 0.01], ["Al", 2.77, 0.0, 2.76], ["Al", -2.77, 0.0, -2.76], ["Al", -2.76, 2.76, 0.01], ["Al", 2.77, 2.76, -0.01], ["Al", -2.76, 0.01, 2.77], ["Al", 2.77, 0.01, -2.78]], "-1": [["P", 1.36, 1.38, 1.35], ["P", -1.36, -1.38, 1.35], ["P", -1.36, 1.38, -1.35], ["P", 1.36, -1.38, -1.35], ["Al", -2.74, 0.02, -2.74], ["Al", 2.74, 0.02, 2.74], ["Al", -2.74, -0.02, 2.75], ["Al", 2.74, -0.02, -2.75], ["Al", 0.01, 2.75, 2.75], ["Al", -0.01, 2.75, -2.75], ["Al", 0.02, -2.76, -2.75], ["Al", -0.02, -2.76, 2.75], ["Al", -2.75, 2.76, 0.0], ["Al", 2.76, 2.76, 0.01], ["Al", -2.76, -2.76, 0.02], ["Al", 2.76, -2.76, -0.02]]}}}, "notes": {"on all the methods": ["Charges from +3 to −3 were calculated, in a supercell of 48 atoms whose images lie 9.7 Å apart. There, at one mean-value k-point, away from Γ, VASP relaxed 61 defect structures with PBEsol, and then, with r²SCAN, the best at each charge that the defect held. A relaxation stops, often at its first step in the second functional, once it is predicted to gain under 4 meV more in the first or 8 meV in the second (16 after its first step), and that gain is counted. One that runs out of steps may have up to 50 meV left. The size correction (after Kumagai and Oba) uses a static permittivity of 10.2. Of the structures in PBEsol, 28 began from random distortions, at charges of +2, +1, 0, −1 and −2. Where PBEsol left other forms near the best there, the lowest few were relaxed in r²SCAN too. That stage found no clearly lower state that is counted.", "Only the nearest neighbours are listed, so longer bonds may be left out.", "Every value leaves out spin–orbit coupling, which in r²SCAN narrows the host's gap by 0.04 eV (2%).", "The host was relaxed with its symmetry kept. On a coarser k-mesh that both codes took, VASP's gap with the supercell's PAW files differs from our DFT code's in HSE06 by +0.001 eV (+0.1%), and in DD-RSH-CAM by +0.004 eV (+0.1%).", "DD-RSH-CAM's share of exact exchange comes from the electronic permittivity in r²SCAN, and wasn't made self-consistent. Fitted to the screening in the random-phase approximation on r²SCAN's bands, its inverse range is 1.23 Å⁻¹.", "The search can still miss a lower structure. In 91 settled defects of a random sample, twelve further random starting structures at each charge that they held lowered the least energy at some Fermi level by over 0.1 eV in 11, in r²SCAN's first supercell. The median of those falls was 0.4 eV (17% of the gap), and the largest 1.9 eV. Counting unstable charges too, 27 of 424 states fell by over 0.1 eV. This record's values include no such further random structures.", "To scale any error here, 0.1 eV is 4.2% of this crystal's gap in HSE06. The tests and other runs of ours that the methods' notes cite mostly used earlier builds of the programs."], "on r²SCAN": ["Aligned by the mean electrostatic potential, HSE06's valence-band top lies 0.28 eV below r²SCAN's, and its conduction-band bottom 0.06 eV above r²SCAN's, whose gap is 2.06 eV with the supercell's settings. Unless it is said below, a deep level stays put while those edges move, so its depth changes by that edge's shift.", "With r²SCAN, VASP also relaxed the states that are stable or nearly so in a larger supercell, of 96 atoms whose images lie 13.7 Å apart, and corrected them likewise. That changed their energies by −0.03 eV at 0, −0.04 eV at −1 and −0.10 eV at −2. One more state was run in that cell, but at a charge of +1, a carrier that was held in the first cell didn't stay localised there by our test, which can be too strict, so its energy is less sure. The results include those changes, while the structures and the relaxation that follows a capture are the first cell's. Any other charge takes the change of the nearest one that was repeated. Counting from the valence-band top, the first cell alone gave (0/−1) at 1.41 eV.", "No positive state was found to be stable in the gap (though the crossing (+1/0) lies only 0.01 eV inside the valence band).", "At a charge of −1, with four unpaired electrons and 95% of the atoms' spin on one Fe, it has 4 P at 2.36 Å, where In had 4 P at 2.52 Å. At a charge of 0, with five unpaired electrons and 88% of the atoms' spin on one Fe, it has 4 P at 2.36 Å, where In had 4 P at 2.52 Å.", "These energies put the crystal 12 meV per atom above its competing phases of other formulas, which is within the functional's error, so it is taken as level with them, which narrows the chemical potentials' range or fixes them.", "At a charge of −1 the defect can capture a hole from the valence-band top, which frees 1.40 eV. The atoms then move, by 0.7 amu^½ Å in mass-weighted distance, and give 0.11 eV to phonons, so the emission peaks at 1.29 eV. Of that relaxation, 0.06 eV is the correction for the cell's size, mostly for the ions' polarisation beyond it. The motion and its forces are only those within the cell. They relax too little within the cell for the phonons' energy to be told from noise, but by a classical estimate the band is 0.17 eV wide at half its height at 300 K. As it came, that energy is 44 meV, for a Huang–Rhys factor of 2.4, which is only for information. The two states' parabolas cross 3.9 eV up, which is the classical barrier to capture without light. Any error in HSE06's gap passes into these energies. This isn't the light of a transition within Fe's own d or f shells, which wasn't calculated. With so little relaxation the barrier can't be told from noise either. In our tests of an earlier version of this method in GaN, emission peaks were 0.15 to 0.9 eV too low, or 4 to 26% of its gap.", "Where Fe has a partly filled d or f shell, its levels are less sure, since r²SCAN misplaces such a shell.", "With the Fermi level at the valence-band top, the formation energy is 2.48 eV at a charge of +3. By these runs that charge is never stable, and in a larger cell the defect may not keep it.", "HSE06 often makes so wide a gap too narrow, by a few tenths of an eV or, in the widest, by over 2 eV, so levels may lie further from one edge or both than is given, and one just inside the true gap may be missed. The edges' error also passes into the formation energies of charged states, and of those with a shallow or localised carrier.", "The chemical potentials rest on energies at 0 K in r²SCAN, by our DFT code, of the elements, the host and any competing phases, each relaxed within its symmetry and searched for lower magnetic states in small cells. Those phases were picked from lists of known and predicted crystals by earlier calculations and learned potentials' estimates, so one may have been missed. Unmeasured cells that seem to be only the host with a little of the guest weren't counted.", "The formation energy depends only on the difference between the two chemical potentials, and other pairs may give the same."], "on HSE06": ["Our DFT code then relaxed the perfect cell and nine of the defect's structures in HSE06, on the same lattice. The perfect cell's atoms moved by up to 0.01 Å, which gained 0.00 eV, and the defect's structures were given the same moves beforehand. The valence-band top and the gap of 2.40 eV are HSE06's by our DFT code for the crystal's own cell, whose atoms were relaxed likewise, but on a k-mesh and with its symmetry kept. That hardly changed the gap.", "At each structure's end our DFT code searched for a lower electronic state, with the net spin free. The atoms were held in that search, so it can miss a state that is lower only once they have moved. For the states that count it found none more than 0.03 eV lower.", "With r²SCAN, VASP also relaxed the states that are stable or nearly so in a larger supercell, of 96 atoms whose images lie 13.7 Å apart, and corrected them likewise. That changed their energies by −0.03 eV at 0, −0.04 eV at −1 and −0.10 eV at −2. One more state was run in that cell, but at a charge of +1, a carrier that was held in the first cell didn't stay localised there by our test, which can be too strict, so its energy is less sure. HSE06 wasn't run in that cell, and its energies at those charges are given the same changes. Any other charge takes the change of the nearest one that was repeated.", "As the Fermi level rises through the gap, the defect's charge goes from 0 to −1. (0/−1) lies 1.02 eV above the valence-band top and 1.39 eV below the conduction-band bottom. No positive state was found to be stable in the gap (though the crossing (+1/0) lies only 0.33 eV inside the valence band).", "Counting from the valence-band top, the study from r²SCAN's energies, in the same gap, has (0/−1) at 1.40 eV.", "At a charge of −1, with four unpaired electrons and 88% of the atoms' spin on one Fe, it has 4 P at 2.40 Å, where In had 4 P at 2.52 Å. At a charge of 0, with five unpaired electrons and 78% of the atoms' spin on one Fe, it has 4 P at 2.38 Å, where In had 4 P at 2.52 Å.", "In HSE06 some of the charge is in a band at a charge of +3, so that state is left out.", "The defect's own relaxation in HSE06 gained 0.05 eV at +2, 0.05 eV at +1, 0.01 eV at 0, 0.06 eV at −1 and 0.06 eV at −2.", "At a charge of 0 the defect can capture an electron from the conduction-band bottom, which frees 1.39 eV. The atoms then move, by 0.8 amu^½ Å in mass-weighted distance, and give 0.15 eV to phonons, so the emission peaks at 1.23 eV. Of that relaxation, 0.06 eV is the correction for the cell's size, mostly for the ions' polarisation beyond it. The motion and its forces are only those within the cell. By the forces that set off that motion, the phonons' mean energy is 46 meV, and so the Huang–Rhys factor is 3.3. That makes the band 0.20 eV wide at half its height in the cold, and 0.23 eV at 300 K. The two states' parabolas cross 2.5 eV up, which is the classical barrier to capture without light. Any error in HSE06's gap passes into these energies. Stiff modes rule the phonons' mean energy, so the Huang–Rhys factor is a lower bound. This isn't the light of a transition within Fe's own d or f shells, which wasn't calculated. This hybrid's light, as it's calculated here, wasn't checked against measurement.", "Where Fe has a partly filled d or f shell, its levels are less sure, since its starting structures and spins come from semilocal functionals, and a hybrid too can misplace such a shell.", "HSE06 often makes so wide a gap too narrow, by a few tenths of an eV or, in the widest, by over 2 eV, so levels may lie further from one edge or both than is given, and one just inside the true gap may be missed."], "on DD-RSH-CAM": ["Our DFT code then relaxed the perfect cell and nine of the defect's structures in DD-RSH-CAM, on the same lattice. The perfect cell's atoms hardly moved. The valence-band top and the gap of 2.55 eV are DD-RSH-CAM's by our DFT code for the crystal's own cell, whose atoms were relaxed likewise, but on a k-mesh and with its symmetry kept. That hardly changed the gap. DD-RSH-CAM's share of exact exchange falls from 100% at short range to 13% at long range, which is the inverse of the crystal's electronic permittivity, and is half way between at 0.4 Å.", "At each structure's end our DFT code searched for a lower electronic state, with the net spin free. The atoms were held in that search, so it can miss a state that is lower only once they have moved. At a charge of −2 it found a state 0.61 eV lower, with a net moment of 3.0 μB, which isn't counted, since a carrier is in a band or a wide orbital there, which gains too much by exchange with itself in so small a cell.", "With r²SCAN, VASP also relaxed the states that are stable or nearly so in a larger supercell, of 96 atoms whose images lie 13.7 Å apart, and corrected them likewise. That changed their energies by −0.03 eV at 0, −0.04 eV at −1 and −0.10 eV at −2. One more state was run in that cell, but at a charge of +1, a carrier that was held in the first cell didn't stay localised there by our test, which can be too strict, so its energy is less sure. DD-RSH-CAM wasn't run in that cell, and its energies at those charges are given the same changes. Any other charge takes the change of the nearest one that was repeated.", "As the Fermi level rises through the gap, the defect's charge goes from 0 to −1. (0/−1) lies 1.16 eV above the valence-band top and 1.39 eV below the conduction-band bottom. No positive state was found to be stable in the gap (though the crossing (+1/0) lies only 0.36 eV inside the valence band).", "Counting from the valence-band top, the study from r²SCAN's energies, in HSE06's gap of 2.4 eV, has (0/−1) at 1.40 eV. That puts (0/−1) 1.00 eV below HSE06's conduction-band bottom.", "At a charge of −1, with four unpaired electrons and 94% of the atoms' spin on one Fe, it has 4 P at 2.45 Å, where In had 4 P at 2.52 Å. At a charge of 0, with five unpaired electrons and 86% of the atoms' spin on one Fe, it has 4 P at 2.41 Å, where In had 4 P at 2.52 Å.", "In DD-RSH-CAM some of the charge is in a band at a charge of +3, so that state is left out.", "The defect's own relaxation in DD-RSH-CAM gained 0.26 eV at +2, 0.18 eV at +1, 0.04 eV at 0, 0.15 eV at −1 and 0.13 eV at −2.", "At a charge of 0 the defect can capture an electron from the conduction-band bottom, which frees 1.39 eV. The atoms then move, by 0.9 amu^½ Å in mass-weighted distance, and give 0.18 eV to phonons, so the emission peaks at 1.22 eV. Of that relaxation, 0.06 eV is the correction for the cell's size, mostly for the ions' polarisation beyond it. The motion and its forces are only those within the cell. By the forces that set off that motion, the phonons' mean energy is 46 meV, and so the Huang–Rhys factor is 3.8. That makes the band 0.21 eV wide at half its height in the cold, and 0.25 eV at 300 K. The two states' parabolas cross 2.1 eV up, which is the classical barrier to capture without light. Any error in DD-RSH-CAM's gap passes into these energies. Stiff modes rule the phonons' mean energy, so the Huang–Rhys factor is a lower bound. This isn't the light of a transition within Fe's own d or f shells, which wasn't calculated. This hybrid's light, as it's calculated here, wasn't checked against measurement.", "Where Fe has a partly filled d or f shell, its levels are less sure, since its starting structures and spins come from semilocal functionals, and a hybrid too can misplace such a shell."]}, "run_times": ["HSE06 single point, with a search for lower states, in our DFT code, 2 runs (48 atoms): 119 to 439 s each on 8 vCPUs (AMD EPYC, Intel Xeon).", "HSE06 relaxation, with a search for lower states, in our DFT code, 10 runs (48 atoms): 158 to 2,209 s each on 8 vCPUs (AMD EPYC, Intel Xeon).", "HSE06 band edges of the host in our DFT code, 2 runs (8 atoms): 9 to 11 s each on 16 vCPUs (AMD EPYC).", "HSE06 relaxation of the host's own cell in our DFT code (8 atoms): 13 s on 8 vCPUs (AMD EPYC).", "DD-RSH-CAM single point, with a search for lower states, in our DFT code, 2 runs (48 atoms): 401 to 1,278 s each on 8 vCPUs (AMD EPYC, Intel Xeon).", "DD-RSH-CAM relaxation, with a search for lower states, in our DFT code, 10 runs (48 atoms): 294 to 2,760 s each on 8 vCPUs (AMD EPYC, Intel Xeon).", "DD-RSH-CAM band edges of the host in our DFT code, 2 runs (8 atoms): 11 to 13 s each on 16 vCPUs (AMD EPYC).", "DD-RSH-CAM relaxation of the host's own cell in our DFT code (8 atoms): 36 s on 8 vCPUs (Intel Xeon).", "HSE06 single point of a reference in our DFT code, 2 runs (1 atoms): 20 to 43 s each on 8 vCPUs (AMD EPYC).", "r²SCAN single point, with a search for lower states, in our DFT code, 3 runs (48 atoms): 54 to 87 s each on 8 vCPUs (AMD EPYC, Intel Xeon).", "r²SCAN single point of a reference in our DFT code, 2 runs (1 atoms): 4 to 5 s each on 8 vCPUs (AMD EPYC)."]}